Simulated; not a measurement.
{"formula": "Hf6MoAl", "space_group": "I4/mmm", "property": "relaxed structure and formation energy", "method": {"name": "r²SCAN", "program": "dft", "known_error": "On alloys and other crystals with few anions or none in our tests, it missed measured formation enthalpies by 0.05 eV per atom and volumes by 1.5% on average. Its competing phases and elements may have used any of our builds. Put on one zero, their energies agreed within 0.13 meV per atom in nine of ten, but about one magnetic run in fifty ended in another state."}, "notes": ["A learned potential took the relaxation's first steps, and DFT finished it. No distortion of lower symmetry was looked for, except any that an order of spins or orbitals brings, so the crystal may be unstable against one.", "The values with spin–orbit coupling rest on a further run, with no atom moved. All the others leave it out.", "The hull is built from a list of measured and predicted phases of these elements, in the same method. Most of those were relaxed by a learned potential and then loosely by DFT, which in a few left the potential's cell as it was.", "In our tests the cohesive energies of 22 transition metals missed by 0.4 eV per atom on average, and a compound carries its elements' errors in proportion.", "The states at the Fermi level are averaged over about 0.1 eV.", "A label such as Hf1 counts that element's sites, in the structure's order.", "The formation energy is relative to hcp Hf, bcc Mo and fcc Al.", "Our list of phases has no other structure of this formula, so none was compared."], "structure": {"cell": {"a": 4.57, "c": 15.609}, "sites": [["Hf", "4e", 0, 0, 0.2495], ["Hf", "8g", 0, 0.5, 0.1128], ["Mo", "2a", 0, 0, 0], ["Al", "2b", 0, 0, 0.5]], "relaxed_in": "r²SCAN", "before_relaxation": {"source": "a calculated one from the Alexandria database", "space_group": "I4/mmm", "cell": {"a": 4.569, "c": 15.664}, "sites": [["Hf", "4e", 0, 0, 0.2495], ["Hf", "8g", 0, 0.5, 0.1133], ["Mo", "2a", 0, 0, 0], ["Al", "2b", 0, 0, 0.5]]}}, "values": {"formation_energy_eV_per_atom": -0.115, "energy_above_hull_meV_per_atom": 47, "cohesive_energy_eV_per_atom": 6.04, "band_gap_eV": 0.0, "states_at_fermi_level_per_eV_per_atom": 0.75, "unenhanced_sommerfeld_coefficient_mJ_per_K2_per_mol_of_atoms": 1.76, "density_g_per_cm3": 12.16, "volume_Å3_per_atom": 20.37, "magnetic_order": "none", "formation_energy_with_spin_orbit_eV_per_atom": -0.119, "band_gap_with_spin_orbit_eV": 0.0, "states_at_fermi_level_with_spin_orbit_per_eV_per_atom": 0.75, "dimensions_of_bonding": 3, "is_polar": false, "nearest_neighbours_Å": {"Hf–Al": 2.88, "Hf–Mo": 2.88, "Hf–Hf": 3.13}, "neighbours": {"Hf1": "12 Hf (4 at 3.13, 4 at 3.14 and 4 at 3.23 Å) [cuboctahedron]", "Hf2": "2 Mo at 2.88 Å, 2 Al at 2.88 Å and 9 Hf at 3.13 to 3.52 Å", "Mo": "8 Hf at 2.88 Å and 4 Al at 3.23 Å [distorted cuboctahedron]", "Al": "8 Hf at 2.88 Å and 4 Mo at 3.23 Å [distorted cuboctahedron]"}, "lowest_mixture_of_other_formulas": [{"formula": "Hf2MoAl", "space_group": "P4/mmm", "share_of_atoms": 0.5, "formation_energy_eV_per_atom": -0.323, "structure_is_from": "OQMD"}, {"formula": "Hf", "share_of_atoms": 0.5}], "energy_above_that_mixture_meV_per_atom": 47}, "notes_on_the_results": {"notes": ["No lower state came from starting with parallel or opposed spins."]}, "run_times": {"relaxation_and_ground_state": ["The learned potential PET-MAD, first guess at the structure, which DFT may not use (8 atoms): 8 s on 4 vCPUs (AMD EPYC).", "r²SCAN single point, 12 runs (8 atoms): from 9 s (243 k-points, light settings) to 31 s (243 k-points, spin-polarised, light settings) on 4 vCPUs, summing to 4.0 min.", "r²SCAN relaxation (8 atoms, 243 k-points, 5 steps): 14 s on 4 vCPUs (AMD EPYC).", "r²SCAN single point with band energies (8 atoms, 288 k-points, bands at 128 k-points): 24 s on 4 vCPUs (Intel Xeon).", "r²SCAN single point with density of states (8 atoms, 147 k-points, 1,176-point k-mesh for the density of states): 15 s on 4 vCPUs (AMD EPYC).", "r²SCAN+SOC single point with density of states (8 atoms, 147 k-points, 1,176-point k-mesh for the density of states): 32 s on 16 vCPUs (Intel Xeon).", "Together these used 29 vCPU-minutes."]}}